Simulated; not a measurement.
{"formula": "InSbSe", "space_group": "Pm", "property": "point defect", "of": {"defect": "P on Se's site", "site": ["Se", "1a", 0.5966, 0, 0.864]}, "method": {"name": "r²SCAN+rVV10 supercell at one k-point, searched from several starting structures in PBEsol, corrected for its size, and set against HSE06's band edges", "program": "VASP 6.6.1, with our DFT code for the band edges and the permittivity, and pydefect 0.10.1 for the correction", "known_error": "Twenty-four acceptors' levels were 0.26 eV from measured ones on average, and mostly too deep; formation energies were 0.5 eV off for Schottky and Frenkel pairs, nearly all in halides, and a like calculation of neutral oxygen vacancies was 0.8 eV off."}, "notes": ["Only the nearest neighbours are listed, so longer bonds may be left out.", "The remaining notes are on the crystal's structure and ground state.", "Without spin–orbit coupling, a narrow gap in r²SCAN+rVV10 of a compound of Sb, Te, Hg or Tl can be too wide as well as too narrow."], "caution": "Some of these results are doubtful; see the notes after them.", "values": {"host_band_gap_eV": 1.36, "stable_charges": [0, -1], "transition_levels": [{"charges": "0/-1", "above_valence_band_eV": 0.12, "below_conduction_band_eV": 1.24, "kind": "shallow acceptor"}], "formation_energy_with_fermi_level_at_valence_band_top_eV": {"0": 1.19, "-1": 1.31}, "formation_energy_with_fermi_level_in_mid_gap_eV": 0.63, "growth_for_these_energies": {"favours_the_defect": "most", "chemical_potentials_from_elements_at_0_K_eV": {"P": -0.13, "Se": -0.73}, "in_equilibrium_with": ["the phases into which the crystal would decompose, in its place", "solid InSe from the Materials Project", "solid InP from the Materials Project"]}}, "structure": {"cell": {"a": 6.799, "b": 4.072, "c": 7.56, "beta": 106.9}, "sites": [["In", "1a", 0, 0, 0], ["In", "1b", 0.4662, 0.5, 0.0224], ["Sb", "1a", 0.2002, 0, 0.3854], ["Sb", "1b", 0.4986, 0.5, 0.401], ["Se", "1a", 0.5966, 0, 0.864], ["Se", "1b", 0.0806, 0.5, 0.8069]], "relaxed_in": "r²SCAN+rVV10", "starting_structure": "a calculated one from the Alexandria database"}, "ground_state": {"method": "r²SCAN+rVV10", "program": "our DFT code", "energy_above_hull_meV_per_atom": 29, "magnetic_order": "none"}, "notes_on_the_results": {"notes": ["Charges from +1 to −1 were calculated, in a supercell of 48 atoms whose images lie 11.8 Å apart. There, at one mean-value k-point, away from Γ, VASP relaxed nine defect structures with PBEsol, and then, with r²SCAN+rVV10, the best at each charge that the defect held. A relaxation stops, often at its first step in the second functional, once it is predicted to gain under 4 meV more in the first or 8 meV in the second, and that gain is counted. One that runs out of steps may have up to 50 meV left. The size correction (after Kumagai and Oba) uses a static permittivity of 8.3 to 11.6 by axis. Of two sites it is on the one that is lowest at a charge of −1, by 0.16 eV in PBEsol. Its other charges were started only there, and on another site its levels may differ.", "Aligned by the mean electrostatic potential, HSE06's valence-band top lies 0.15 eV below r²SCAN+rVV10's, and its conduction-band bottom 0.16 eV above r²SCAN+rVV10's, whose gap is 1.05 eV with the supercell's settings. These values leave out spin–orbit coupling, which narrows the ground state's gap by 0.03 eV. Unless it is said below, a deep level stays put while those edges move, so its depth changes by that edge's shift.", "The level (0/−1) is shallow: no deeper state of its hole was found by a search that began in PBEsol, and a hydrogen-like model with a calculated band mass of 0.84 free-electron masses binds it by roughly 0.12 eV.", "At a charge of −1, it has 3 In at 2.52 Å, where Se had 3 In at 2.64 Å.", "These energies put the crystal 29 meV per atom above its competing phases of other formulas, which is within the functional's error, so it is taken as level with them, which narrows the chemical potentials' range or fixes them.", "With the Fermi level at the valence-band top, the formation energy is 1.52 eV at a charge of +1. By these runs that charge is never stable, and in a larger cell the defect may not keep it.", "With the Fermi level less than 0.04 eV below the conduction-band bottom its energy is below zero, so it would form until it had pushed the Fermi level back."]}, "run_times": {"this_property": ["Our DFT code, r²SCAN single point, 2 runs (6 atoms): 9 s (50 k-points) and 12 s (200 k-points) on 4 vCPUs (AMD EPYC).", "Our DFT code, r²SCAN single point with band energies, 3 runs (6 atoms): from 7 s (96 k-points, bands at 4 k-points) to 22 s (50 k-points, bands at 103 k-points) on 4 vCPUs (AMD EPYC), summing to 37 s.", "Our DFT code, HSE06 single point with band energies (6 atoms, 80 k-points, bands at 5 k-points): 2.5 min on 16 vCPUs (Intel Xeon).", "Our DFT code, r²SCAN DFPT Γ-point phonons, permittivity and Born charges with their ground state (6 atoms, 120 k-points, further k-points of its own for the field's response): 2.1 min on 16 vCPUs (AMD EPYC).", "pydefect, finite-size charge corrections, 9 runs: 2 to 3 s each on 4 vCPUs (Intel Xeon), summing to 19 s.", "Its runs, timed or not, include those on the perfect crystal, and any on an element, but not those behind its hull of competing phases."]}}